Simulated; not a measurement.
{"title": "Selective deposition: binding and first reactions of BuSH [butanethiol] on α-cristobalite SiO₂(101) with 4.9 Si–H per nm²", "notation": "A star marks what is bound to the surface.", "series": [{"series": "Selective deposition: BuSH [butanethiol] on each surface", "what_changes": "the surface"}, {"series": "Selective deposition: each inhibitor on α-cristobalite SiO₂(101) with 4.9 Si–H per nm²", "what_changes": "the inhibitor"}], "method": {"slab": "The slab was cut from the bulk crystal, with two sheets of tetrahedra. Its lowest layers are held at the bulk's places, and their cut bonds are capped with H. Its top was annealed with the learned potential PET-MAD-S 1.6, and r²SCAN+rVV10 then chose among several forms. For this record DFT relaxed all but the 40 held atoms of the slab's 104 (Si₃₂H₁₆O₅₆), in a periodic cell of 12.86 by 12.86 Å at 99° (1.63 nm²) that is 30 Å high.", "dft": "Plane-wave PAW DFT, with a cutoff of 540 eV (around which the plane waves fade out), the Γ point alone, Gaussian smearing of 0.01 eV and a dipole correction. Each gas is one molecule in a box, at the same cutoff. Structures were converged on r²SCAN+rVV10's own forces, to 0.03 eV/Å unless a doubt says otherwise, by our optimiser, in which a learned potential only chooses the next point. Each energy is then a single point with a search for lower electronic states, magnetic ones included. The values in HSE06-D3(BJ), optB88-vdW, rev-vdW-DF2 and ωB97M-V are such single points on r²SCAN+rVV10's structures, and not those methods' own minima or saddles.", "search_for_poses": "Poses of the whole molecule were proposed by the learned potential PET-MAD-S 1.6.0 and another learned potential, from 240 starts and by brief heating. DFT relaxed 7 of the lowest. The bound state is the lowest that stayed whole, of those and of the reactions' own starts, and a lower one may exist.", "search_for_reactions": "The sorts of reaction were chosen by rule, from the molecule's groups and the face's sites. Each was searched with the potential PET-MAD (PET-MAD-S 1.6, learned from r²SCAN without spin), with D3(BJ) added, from many docked starts at a few sites of each kind and from the lowest poses, by climbing from half-made bonds and by driving them. A second search with a learned potential proposed further paths. DFT followed the likeliest paths of the likeliest sorts, going by their tops and by how firmly their products are held. A product is its own path's, and a lower one may lie at another site. A saddle has a negative curvature in DFT, and was followed down on both sides. No barrier was searched for between the gas, the bound state and a path's own start. A lower path, or another reaction altogether, may exist.", "warnings": "The optimiser's points go through the program's interface for dynamics, which can warn of a trajectory's energy whenever the search jumps to an unrelated structure. A real change of electronic state at a given structure shows against its single point, and is then listed as a doubt.", "states": "All of these are r²SCAN+rVV10's, unless a key names another method. An atom's number is its place in the cell, and a bonded neighbour is any atom within about 1.3 times the sum of the covalent radii, which at a saddle can be a mere contact. Energies count from the surface before the step, with any arriving gas far away. An imaginary wavenumber is from DFT's curvature along a direction that the optimiser's model gave, so its size is a lower limit. A slab's gap and edges are those of the whole thin slab at its k-points, surface states and underside included, so they aren't the material's own. Where a molecule has no bound empty level, its LUMO is a state of its box. The dipole is the whole cell's, and is positive where its positive end is on top. Lists of vibrations hold the other atoms still, and so can give a smaller imaginary one. Positions are those of the molecule and the atoms that hold it, with the vacuum along +z."}, "known_errors": ["This method's transition states missed our check against measurements: r²SCAN+rVV10 put 18 of 19, mostly of small molecules on silicon and metals, lower against the gas than experiments do, and was off by 0.38 eV on average (76% of their mean size, or 3.7 decades in a rate at 250 °C), and rev-vdW-DF2 by 0.30 eV (59%). A second check judged r²SCAN+rVV10's mean errors by pass marks that we fixed beforehand. Its measurements are mostly of small molecules, and its desorptions mostly of weakly bound ones, near 200 K. The 55 free-energy barriers to desorption from metals were 22% off, mostly too high, which passes, but is no better than guessing one value for all (rev-vdW-DF2 was 30% off, mostly too low, and misses). Without Au and Ag r²SCAN+rVV10's error is 32%, which would miss. The 31 on bare oxides and graphite were 18% off, which passes (rev-vdW-DF2 was 29% off, and misses). The 20 prefactors of desorption were 1.5 decades off, mostly too high, which only just passes, but is no better than guessing one value for all. The 16 free-energy barriers to a first reaction on metals were 26% off, mostly too low, which misses (rev-vdW-DF2 was 26% off, mostly too low, and misses). The 14 free-energy barriers to a layer's decomposition on metals were 51% off, mostly too high, which misses, and is no better than guessing one value for all (rev-vdW-DF2 was 50% off, and misses). The worst was four times too high, in a perfect layer that left its fragments no free site, and 3 more layers gave no value. The 10 chances that a precursor reacts at a collision were 4.2 decades off, too high in 8, which misses, and is no better than guessing one value for all (rev-vdW-DF2 was 4.0 decades off, too high in 8, and misses). About half of those references are our estimates from the dose that saturates a face, whereas the calculation is for its best site. The 12 chances that H₂ or CH₄ reacts at a collision with a metal were 1.6 decades off, too high in 12, which passes (rev-vdW-DF2 was 1.0 decades off, too high in 10, and passes). The 43 full layers' densities were 27% off, which misses. On metals the outcome was right for 42 of 43 molecules that react on heating, and 18 of 27 that leave whole, which misses. Another 5 of its slowest cases hadn't ended. No rate was checked for a precursor of Mo, Ru or Hf, on a native oxide, or for any precursor on a layer.", "In r²SCAN+rVV10, 39 bound states moved by 0.02 eV on average (1% of the binding), and by 0.2 eV at most. The tops of 34 fastest reactions moved by 0.11 eV (11% of the barrier): four were lower by 0.1 to 0.5 eV, and three were higher, the worst by 0.8 and 1.2 eV. Once a slower reaction's top fell by 0.5 eV, which made it the fastest. Both searches share their potentials and their rules for sites, so they can miss the same path.", "Outside the rates, energies are electronic ones, extrapolated to no smearing, with no zero-point, thermal or entropy terms and no spin–orbit coupling. They hold for this slab and coverage, and the slab's size wasn't varied for this case.", "The face is one ideal slab, without steps, defects or impurities other than any that its description names, and it carries one such molecule in each cell.", "These are calculated steps on ideal slabs, and no forecast of whether or where a film grows, even where the methods agree. A rule that we built on such steps called 22 of 50 published cases of selective deposition rightly (44%), where always saying “no selectivity” gets 25."], "binding": {"value": {"quantity": "adsorption energy, which is negative where it binds. With its sign turned it's the barrier to desorption, if none lies in the way of adsorption", "eV": {"r²SCAN+rVV10": -0.42, "HSE06-D3(BJ)": -0.5, "optB88-vdW": -0.56, "rev-vdW-DF2": -0.37, "ωB97M-V": -0.47}, "agreement": "The slab's 5 methods with dispersion agree on the sign, and span 0.19 eV, or 45% of r²SCAN+rVV10's value."}, "relaxed_poses_above_the_lowest_in_r²SCAN+rVV10_eV": "0.00, 0.01, 0.02, 0.04, 0.05, 0.05, 0.10. These are the relaxations' own energies, before any search for a lower magnetic state.", "held_by": "no bond or hydrogen bond, going by distances", "shortest_distances_Å": {"its H to the face's Si": 2.99}, "states": {"the surface alone": {"bonded_neighbours_Å": {"Si62": "O86 1.61, O66 1.61, O46 1.62, O71 1.62", "Si73": "H97 1.47, O71 1.62, O68 1.62, O49 1.62"}, "bader_charges_e": {"Si62": 3.36, "Si73": 3.24}, "gap_eV": {"r²SCAN+rVV10": 7.39, "HSE06-D3(BJ)": 8.55}, "band_edges_from_the_vacuum_eV": {"r²SCAN+rVV10": {"highest_filled": -8.14, "lowest_empty": -0.74}, "HSE06-D3(BJ)": {"highest_filled": -8.93, "lowest_empty": -0.38}}, "dipole_e_Å": 0.07}, "the free molecule": {"bonded_neighbours_Å": {"S109": "H119 1.34, C108 1.82", "H116": "C107 1.10", "H119": "S109 1.34"}, "bader_charges_e": {"S109": 0.0, "H116": -0.02, "H119": -0.06}, "homo_lumo_gap_eV": {"r²SCAN+rVV10": 5.37, "HSE06-D3(BJ)": 5.76}}, "the bound molecule": {"bonded_neighbours_Å": {"Si62": "O86 1.61, O46 1.61, O66 1.61, O71 1.62", "Si73": "H97 1.47, O49 1.62, O71 1.62, O68 1.62", "S109": "H119 1.34, C108 1.83", "H116": "C107 1.09", "H119": "S109 1.34"}, "bader_charges_e": {"Si62": 3.36, "Si73": 3.24, "S109": -0.01, "H116": -0.02, "H119": -0.04, "sum over the atoms from the gas": 0.01}, "gap_eV": {"r²SCAN+rVV10": 5.01, "HSE06-D3(BJ)": 5.8}, "dipole_e_Å": 0.09}}, "vibrations": {"method": "r²SCAN+rVV10, harmonic, with imaginary wavenumbers written as negative", "moving_atoms": "C4H10S", "zero_point_energy_less_the_reactants_eV": 0.02, "wavenumbers_per_cm": [3090, 3088, 3085, 3063, 3051, 3034, 3011, 3004, 2991, 2679, 1501, 1493, 1485, 1465, 1458, 1395, 1383, 1331, 1323, 1302, 1249, 1227, 1135, 1104, 1063, 1010, 961, 881, 851, 761, 742, 645, 470, 307, 265, 260, 215, 146, 117, 90, 66, 51, 41, 30, 24]}, "positions_Å": "O46 5.17 4.29 10.32; O49 5.61 8.46 11.32; Si62 5.77 4.45 11.81; O66 7.24 3.79 11.90; O68 3.51 6.96 11.92; O71 5.92 6.00 12.24; Si73 5.03 7.35 12.34; O86 4.78 3.68 12.83; H97 5.08 7.86 13.72; C105 6.85 2.57 15.55; C106 5.75 3.42 16.17; C107 5.88 4.90 15.83; C108 4.73 5.76 16.32; S109 3.10 5.40 15.58; H110 6.80 2.62 14.45; H111 7.84 2.92 15.85; H112 6.77 1.53 15.84; H113 5.76 3.30 17.26; H114 4.77 3.06 15.83; H115 6.81 5.29 16.26; H116 5.97 5.02 14.74; H117 4.94 6.82 16.17; H118 4.57 5.61 17.39; H119 3.41 5.73 14.32"}, "reactions": [{"sort": "coupling of its S–H with the face's Si–H, which frees H₂", "equation": "Si–H* + BuSH → Si–SBu* + H₂", "reacting_bonds": {"where_the_path's_search_began": "at a SiH bonded to three O, with that group's own hydrogen", "bonds_to_form": ["H99–H119", "S109–Si75"], "bonds_to_break": ["Si75–H99", "S109–H119"]}, "outcome": "One saddle was found on the path.", "values": [{"quantity": "barrier, from the bound molecule to the highest saddle", "eV": {"r²SCAN+rVV10": 1.95, "HSE06-D3(BJ)": 2.02, "optB88-vdW": 2.02, "rev-vdW-DF2": 1.92, "ωB97M-V": 2.25}, "agreement": "The slab's 5 methods with dispersion span 0.33 eV, or 17% of r²SCAN+rVV10's value."}, {"quantity": "energy of the highest saddle, from the reactants apart", "eV": {"r²SCAN+rVV10": 1.53, "HSE06-D3(BJ)": 1.53, "optB88-vdW": 1.46, "rev-vdW-DF2": 1.54, "ωB97M-V": 1.78}, "agreement": "The slab's 5 methods with dispersion agree on the sign, and span 0.32 eV, or 21% of r²SCAN+rVV10's value."}, {"quantity": "reaction energy with all the products on the surface, from the reactants apart", "eV": {"r²SCAN+rVV10": -0.78, "HSE06-D3(BJ)": -0.84, "optB88-vdW": -0.91, "rev-vdW-DF2": -0.75, "ωB97M-V": -0.78}, "agreement": "The slab's 5 methods with dispersion agree on the sign, and span 0.16 eV, or 21% of r²SCAN+rVV10's value."}, {"quantity": "reaction energy with the by-product in the gas, from the reactants apart", "eV": {"r²SCAN+rVV10": -0.76, "HSE06-D3(BJ)": -0.8, "optB88-vdW": -0.86, "rev-vdW-DF2": -0.71, "ωB97M-V": -0.75}, "agreement": "The slab's 5 methods with dispersion agree on the sign, and span 0.15 eV, or 20% of r²SCAN+rVV10's value."}, {"quantity": "desorption energy of the by-product, which includes the surface's relaxation afterwards, with no barrier searched for", "eV": {"r²SCAN+rVV10": 0.02, "HSE06-D3(BJ)": 0.05, "optB88-vdW": 0.05, "rev-vdW-DF2": 0.04, "ωB97M-V": 0.03}, "agreement": "The slab's 5 methods with dispersion agree on the sign, and span 0.03 eV."}], "states": [{"state": "the path's start", "is": "a minimum", "energy_eV": -0.32, "lengths_Å": {"H99–H119": 2.56, "S109–Si75": 4.48, "Si75–H99": 1.47, "S109–H119": 1.34}, "bonded_neighbours_Å": {"Si75": "H99 1.47, O72 1.62, O51 1.62, O66 1.62", "H99": "Si75 1.47", "S109": "H119 1.34, C108 1.82", "H119": "S109 1.34"}, "bader_charges_e": {"Si75": 3.24, "H99": -0.71, "S109": -0.01, "H119": -0.05, "sum over the atoms from the gas": 0.0}, "gap_eV": {"r²SCAN+rVV10": 4.92, "HSE06-D3(BJ)": 5.81}, "dipole_e_Å": -0.01}, {"state": "the saddle", "is": "a saddle", "energy_eV": 1.53, "lengths_Å": {"H99–H119": 1.14, "S109–Si75": 2.44, "Si75–H99": 1.67, "S109–H119": 1.52}, "angles_deg": {"Si75–H99–H119": 87, "S109–H119–H99": 142, "H99–Si75–S109": 73, "H119–S109–Si75": 53}, "imaginary_wavenumber_per_cm": 1038, "bonded_neighbours_Å": {"Si75": "O72 1.63, O51 1.63, O66 1.66, H99 1.67, S109 2.44", "H99": "Si75 1.67", "S109": "H119 1.52, C108 1.84, Si75 2.44", "H119": "S109 1.52"}, "bader_charges_e": {"Si75": 3.19, "H99": -0.56, "S109": -0.43, "H119": 0.23}, "gap_eV": {"r²SCAN+rVV10": 4.9, "HSE06-D3(BJ)": 5.72}, "dipole_e_Å": 0.39}, {"state": "the path's end", "is": "a minimum", "energy_eV": -0.78, "lengths_Å": {"H99–H119": 0.74, "S109–Si75": 2.11, "Si75–H99": 5.77, "S109–H119": 4.47}, "bonded_neighbours_Å": {"Si75": "O51 1.62, O72 1.62, O66 1.63, S109 2.11", "H99": "H119 0.74", "S109": "C108 1.84, Si75 2.11", "H119": "H99 0.74"}, "bader_charges_e": {"Si75": 3.23, "H99": 0.0, "S109": -0.81, "H119": 0.0}, "gap_eV": {"r²SCAN+rVV10": 5.55, "HSE06-D3(BJ)": 6.24}, "dipole_e_Å": 0.23}, {"state": "the surface after the step", "is": "a minimum", "lengths_Å": {"S109–Si75": 2.11}, "bonded_neighbours_Å": {"Si75": "O51 1.62, O72 1.62, O66 1.62, S109 2.11", "S109": "C108 1.84, Si75 2.11"}, "bader_charges_e": {"Si75": 3.23, "S109": -0.81}, "gap_eV": {"r²SCAN+rVV10": 5.54, "HSE06-D3(BJ)": 6.19}, "band_edges_from_the_vacuum_eV": {"r²SCAN+rVV10": {"highest_filled": -6.15, "lowest_empty": -0.61}, "HSE06-D3(BJ)": {"highest_filled": -6.7, "lowest_empty": -0.51}}, "dipole_e_Å": 0.23}, {"state": "the leaving gas", "is": "a molecule of H₂", "lengths_Å": {"H99–H119": 0.74}, "bonded_neighbours_Å": {"H99": "H119 0.74", "H119": "H99 0.74"}, "bader_charges_e": {"H99": 0.0, "H119": 0.0}, "homo_lumo_gap_eV": {"r²SCAN+rVV10": 10.91, "HSE06-D3(BJ)": 11.49}}], "vibrations_at_its_top": {"method": "r²SCAN+rVV10, harmonic, with imaginary wavenumbers written as negative", "moving_atoms": "C4H11SSi", "zero_point_energy_less_the_reactants_eV": -0.05, "wavenumbers_per_cm": [3097, 3085, 3077, 3057, 3036, 3014, 3003, 2998, 2991, 1664, 1500, 1493, 1492, 1483, 1466, 1459, 1401, 1387, 1341, 1321, 1305, 1258, 1229, 1216, 1115, 1094, 1066, 1009, 991, 929, 882, 877, 811, 752, 675, 646, 610, 477, 437, 307, 292, 274, 232, 158, 132, 100, 94, 56, 45, 37, -1010]}, "positions_Å": {"the saddle": "O51 9.23 5.41 11.41; O66 7.33 3.80 11.88; O72 9.58 2.78 12.31; Si75 8.83 4.22 12.46; H99 10.12 4.65 13.43; C105 5.27 1.33 16.19; C106 6.12 2.60 16.12; C107 7.44 2.34 15.41; C108 8.44 3.48 15.49; S109 7.91 4.98 14.59; H110 5.10 0.92 15.20; H111 5.77 0.56 16.79; H112 4.30 1.53 16.64; H113 6.31 2.97 17.13; H114 5.57 3.38 15.59; H115 7.92 1.45 15.85; H116 7.25 2.10 14.36; H117 9.41 3.19 15.08; H118 8.59 3.79 16.53; H119 9.35 5.13 14.12", "the surface after the step": "O51 9.35 5.30 11.33; O66 7.27 3.78 11.87; O72 9.66 2.83 12.24; Si75 8.77 4.18 12.35; C105 5.46 2.48 16.50; C106 6.64 3.38 16.19; C107 7.74 2.64 15.44; C108 9.03 3.41 15.29; S109 8.89 4.96 14.30; H110 5.08 2.00 15.59; H111 5.75 1.68 17.19; H112 4.63 3.03 16.96; H113 7.05 3.80 17.11; H114 6.31 4.23 15.58; H115 7.98 1.71 15.98; H116 7.37 2.33 14.46; H117 9.81 2.80 14.83; H118 9.40 3.76 16.26"}}, {"sort": "scission of its S–H bond", "equation": "BuSH → SBu* + H*, by S–H scission, opening one of the face's Si–O bonds", "reacting_bonds": {"where_the_path's_search_began": "with the molecule's H brought to an O atom bonded to two Si, and its S to a SiH bonded to three O, across the bond between those", "bonds_to_form": ["H119–O88", "S109–Si84"], "bonds_to_break": ["S109–H119", "O88–Si84"]}, "outcome": "One saddle was found on the path.", "values": [{"quantity": "barrier, from the bound molecule to the highest saddle", "eV": {"r²SCAN+rVV10": 1.74, "HSE06-D3(BJ)": 1.73, "optB88-vdW": 1.75, "rev-vdW-DF2": 1.64, "ωB97M-V": 1.9}, "agreement": "The slab's 5 methods with dispersion span 0.26 eV, or 15% of r²SCAN+rVV10's value."}, {"quantity": "energy of the highest saddle, from the reactants apart", "eV": {"r²SCAN+rVV10": 1.32, "HSE06-D3(BJ)": 1.23, "optB88-vdW": 1.19, "rev-vdW-DF2": 1.27, "ωB97M-V": 1.43}, "agreement": "The slab's 5 methods with dispersion agree on the sign, and span 0.24 eV, or 18% of r²SCAN+rVV10's value."}, {"quantity": "reaction energy with all the products on the surface, from the reactants apart", "eV": {"r²SCAN+rVV10": 0.92, "HSE06-D3(BJ)": 0.8, "optB88-vdW": 0.87, "rev-vdW-DF2": 0.95, "ωB97M-V": 0.93}, "agreement": "The slab's 5 methods with dispersion agree on the sign, and span 0.15 eV, or 16% of r²SCAN+rVV10's value."}], "states": [{"state": "the saddle", "is": "a saddle", "energy_eV": 1.32, "lengths_Å": {"H119–O88": 1.06, "S109–Si84": 2.36, "S109–H119": 1.84, "O88–Si84": 1.87}, "angles_deg": {"S109–H119–O88": 131, "Si84–O88–H119": 92, "H119–S109–Si84": 61, "O88–Si84–S109": 77}, "imaginary_wavenumber_per_cm": 122, "bonded_neighbours_Å": {"Si84": "H104 1.49, O79 1.63, O60 1.68, O88 1.87, S109 2.36", "O88": "H119 1.06, Si64 1.67, Si84 1.87", "S109": "C108 1.83, Si84 2.36", "H119": "O88 1.06"}, "bader_charges_e": {"Si84": 3.11, "O88": -1.55, "S109": -0.64, "H119": 0.57, "sum over the atoms from the gas": -0.02}, "gap_eV": {"r²SCAN+rVV10": 5.23, "HSE06-D3(BJ)": 5.98}, "dipole_e_Å": 0.14}, {"state": "the path's end", "is": "a minimum", "energy_eV": 0.92, "lengths_Å": {"H119–O88": 0.96, "S109–Si84": 2.13, "S109–H119": 2.34, "O88–Si84": 2.69}, "bonded_neighbours_Å": {"Si84": "H104 1.47, O60 1.63, O79 1.63, S109 2.13", "O88": "H119 0.96, Si64 1.62", "S109": "C108 1.84, Si84 2.13", "H119": "O88 0.96"}, "bader_charges_e": {"Si84": 3.1, "O88": -1.45, "S109": -0.77, "H119": 0.61, "sum over the atoms from the gas": -0.07}, "gap_eV": {"r²SCAN+rVV10": 5.69, "HSE06-D3(BJ)": 6.28}, "dipole_e_Å": 0.3}]}], "rates": {"about": "Rates are by transition-state theory, from each named method's energies on r²SCAN+rVV10's structures, with a value for each temperature. The spread is the range of the methods' logarithms. rev-vdW-DF2 and optB88-vdW are close kin, so their agreement shows little. Gases are ideal, with their translation, rigid rotation, symmetry number and spin. Calculated vibrations are r²SCAN+rVV10's harmonic ones, of the whole molecule and of the surface's light atoms that it engages. A small imaginary one counts as real, and any under 50 cm⁻¹ is raised to that. Estimated vibrations come from a rule of ours, which turns a gas's rigid motions into soft vibrations and is fitted to calculated ones, so their prefactors are only typical ones. On 919 calculated states, most of them outside that fit, it misses the free energy's thermal part by 12% on average (about 13-fold in a rate at 280 °C), and by far more with bulky ligands, so it's shifted to match a like calculated state where there is one. Every site is taken to cover 0.2 nm², to match the calculated one, to ignore its neighbours and to trap each molecule that strikes it while it's empty. Desorption follows from that by detailed balance. “At once” marks a constant over kT/h, about 10¹³ s⁻¹, where this theory fails and no spread is given. A reaction's rate is how fast an unreacted site is converted for good, if that were its only reaction. A product can fall back until its by-product leaves, or until a further step uses it up, which is assumed to take a second. Only the time that a site spends unreacted is counted, so a rate can exceed that step's. The rate includes the wait for a molecule, so it can't exceed the collisions, and methods that all reach that limit may still differ on the barrier. Tunnelling, other conformers and a weakly bound molecule's free gliding are left out, so the spread isn't the whole error. These are single steps on an ideal face, and not rates of growth.", "celsius": [150, 250, 350, 450], "gas_pressure_Pa": 10, "log10_collisions_with_a_site_per_second": [4.4, 4.4, 4.3, 4.3], "the_whole_molecule": {"vibrations": "calculated", "entropy_of_adsorption_J_per_mol_K_at_250_C_and_1_bar": -162, "desorption": {"log10_rate_constant_per_second": {"r²SCAN+rVV10": ["at once", "at once", "at once", "at once"], "rev-vdW-DF2": ["at once", "at once", "at once", "at once"], "optB88-vdW": [11.3, 12.3, 13.0, "at once"], "HSE06-D3(BJ)": [12.0, 12.9, "at once", "at once"], "ωB97M-V": [12.3, "at once", "at once", "at once"]}}, "log10_share_of_sites_taken_if_it_did_not_react": {"r²SCAN+rVV10": [-8.5, -9.3, -9.8, -10.1], "rev-vdW-DF2": [-9.0, -9.7, -10.1, -10.4], "optB88-vdW": [-6.9, -7.9, -8.7, -9.2], "HSE06-D3(BJ)": [-7.6, -8.5, -9.2, -9.6], "ωB97M-V": [-7.9, -8.8, -9.4, -9.8], "spread": [2.1, 1.8, 1.4, 1.2]}}, "reactions": [{"equation": "Si–H* + BuSH → Si–SBu* + H₂", "vibrations": "calculated", "over_its_transition_state_from_the_bound_molecule": {"log10_prefactor_per_second_at_250_C": 11.7, "arrhenius_activation_energy_eV_at_250_C": {"r²SCAN+rVV10": 1.87, "rev-vdW-DF2": 1.83, "optB88-vdW": 1.93, "HSE06-D3(BJ)": 1.94, "ωB97M-V": 2.17}, "log10_rate_constant_per_second": {"r²SCAN+rVV10": [-10.5, -6.3, -3.4, -1.3], "rev-vdW-DF2": [-10.1, -6.0, -3.1, -1.1], "optB88-vdW": [-11.3, -6.9, -3.9, -1.8], "HSE06-D3(BJ)": [-11.4, -7.0, -4.0, -1.8], "ωB97M-V": [-14.1, -9.2, -5.9, -3.4], "spread": [4.0, 3.2, 2.8, 2.3]}}, "log10_reverse_rate_constant_per_second": {"r²SCAN+rVV10": [-19.0, -13.8, -10.3, -7.8], "rev-vdW-DF2": [-18.8, -13.6, -10.2, -7.7], "optB88-vdW": [-19.7, -14.4, -10.8, -8.2], "HSE06-D3(BJ)": [-19.7, -14.4, -10.8, -8.2], "ωB97M-V": [-22.0, -16.2, -12.4, -9.6], "spread": [3.2, 2.6, 2.2, 1.9]}, "desorption_of_its_by_product": {"log10_prefactor_per_second_at_250_C": 10.7, "log10_rate_constant_per_second": {"r²SCAN+rVV10": [11.5, 11.4, 11.3, 11.1], "rev-vdW-DF2": [11.3, 11.2, 11.1, 11.0], "optB88-vdW": [11.1, 11.1, 11.0, 10.9], "HSE06-D3(BJ)": [11.2, 11.1, 11.0, 10.9], "ωB97M-V": [11.3, 11.2, 11.1, 11.0], "spread": [0.4, 0.3, 0.3, 0.2]}}, "log10_chance_that_a_colliding_molecule_reacts_before_it_leaves": {"r²SCAN+rVV10": [-23.5, -20.0, -17.5, -15.8], "rev-vdW-DF2": [-23.6, -20.0, -17.6, -15.8], "optB88-vdW": [-22.6, -19.3, -17.0, -15.3], "HSE06-D3(BJ)": [-23.4, -19.9, -17.5, -15.7], "ωB97M-V": [-26.5, -22.4, -19.6, -17.5], "spread": [3.9, 3.1, 2.6, 2.2]}, "log10_rate_per_site_per_second_if_it_were_the_only_reaction": {"r²SCAN+rVV10": [-19.1, -15.6, -13.2, -11.5], "rev-vdW-DF2": [-19.2, -15.7, -13.3, -11.5], "optB88-vdW": [-18.2, -14.9, -12.6, -10.9], "HSE06-D3(BJ)": [-19.0, -15.5, -13.2, -11.4], "ωB97M-V": [-22.0, -18.0, -15.2, -13.2], "spread": [3.8, 3.1, 2.6, 2.3]}}, {"equation": "BuSH → SBu* + H*, by S–H scission, opening one of the face's Si–O bonds", "note": "By r²SCAN+rVV10 at 150 °C its product mostly falls back, so its rate rests on the assumed further step, and would be higher if that is quicker.", "vibrations": "calculated and estimated", "over_its_transition_state_from_the_bound_molecule": {"log10_prefactor_per_second_at_250_C": 11.7, "log10_rate_constant_per_second": {"r²SCAN+rVV10": [-9.3, -5.3, -2.6, -0.6], "rev-vdW-DF2": [-8.2, -4.4, -1.8, 0.1], "optB88-vdW": [-9.4, -5.4, -2.7, -0.7], "HSE06-D3(BJ)": [-9.1, -5.2, -2.5, -0.5], "ωB97M-V": [-11.2, -6.8, -3.8, -1.7], "spread": [3.0, 2.4, 2.0, 1.8]}}, "log10_rate_per_site_per_second_if_it_were_the_only_reaction": {"r²SCAN+rVV10": [-25.7, -23.5, -21.9, -20.8], "rev-vdW-DF2": [-26.1, -23.8, -22.2, -21.0], "optB88-vdW": [-25.1, -23.0, -21.5, -20.5], "HSE06-D3(BJ)": [-24.3, -22.3, -21.0, -20.0], "ωB97M-V": [-25.8, -23.5, -22.0, -20.8], "spread": [1.8, 1.5, 1.2, 1.0]}}]}, "run_times": ["placing of the adsorbate's starts, by geometry alone: 3 s on 4 vCPUs (AMD EPYC).", "relaxations with a learned potential, and not DFT, 2 runs (119 atoms): 1 to 30 s each on one shared H100.", "anneals by molecular dynamics, and relaxations with a learned potential, and not DFT, 3 runs (117 to 119 atoms): 20 to 42 s each on one shared H100.", "search for poses with the learned potential PET-MAD-S 1.6.0 and D3 (119 atoms): 1,402 s on 16 vCPUs (AMD EPYC).", "r²SCAN+rVV10 relaxation, with the learned potential PET-MAD choosing the steps, 15 runs (104 to 119 atoms): 41 to 187 s each on 16 vCPUs (AMD EPYC, Intel Xeon).", "r²SCAN+rVV10 single point, with a search for lower electronic states, 16 runs (104 to 119 atoms): 56 to 223 s each on 16 vCPUs (AMD EPYC, Intel Xeon).", "r²SCAN+rVV10 relaxation of a molecule in the DFT code, with the learned potential PET-MAD choosing the steps, 2 runs (2 to 15 atoms): 19 to 25 s each on 8 vCPUs (AMD EPYC, Intel Xeon).", "r²SCAN+rVV10 single point of a molecule in the DFT code, with a search for lower electronic states, 2 runs (2 to 15 atoms): 36 to 44 s each on 8 vCPUs (AMD EPYC, Intel Xeon).", "search for the step's paths with the learned potential PET-MAD and D3(BJ), 2 runs (119 atoms): 2,601 to 3,376 s each on 16 vCPUs (AMD EPYC).", "first guesses at the step's saddles with the learned potential PET-MAD and D3(BJ), 2 runs (119 atoms): 375 to 427 s each on 16 vCPUs (AMD EPYC).", "searches for saddles and their ends with a learned potential, and not DFT, 6 runs (119 atoms): 33 to 152 s each on one shared H100.", "turning groups about their bonds, with no energies, 2 runs: 3 s each on 4 vCPUs (AMD EPYC).", "checks of the proposed structures with the learned potential PET-MAD and D3(BJ), 2 runs (119 atoms): 103 to 164 s each on 8 vCPUs (AMD EPYC).", "r²SCAN+rVV10 search for saddles and their ends in the DFT code, with the learned potential PET-MAD choosing the steps, 2 runs (119 atoms): 1,153 to 1,223 s each on 32 vCPUs (Intel Xeon).", "rev-vdW-DF2 single point of a molecule in the DFT code, with a search for lower electronic states, 2 runs (2 to 15 atoms): 18 to 32 s each on 8 vCPUs (AMD EPYC, Intel Xeon).", "optB88-vdW single point of a molecule in the DFT code, with a search for lower electronic states, 2 runs (2 to 15 atoms): 18 to 27 s each on 8 vCPUs (AMD EPYC, Intel Xeon).", "HSE06-D3(BJ) single point of a molecule in the DFT code, with a search for lower electronic states, 2 runs (2 to 15 atoms): 21 to 30 s each on 8 vCPUs (AMD EPYC, Intel Xeon).", "ωB97M-V single point of a molecule in the DFT code, with a search for lower electronic states, 2 runs (2 to 15 atoms): 61 to 86 s each on 8 vCPUs (AMD EPYC, Intel Xeon).", "rev-vdW-DF2 single point, with a search for lower electronic states, 2 runs (104 to 119 atoms): 45 to 79 s each on 16 vCPUs (AMD EPYC, Intel Xeon).", "optB88-vdW single point, with a search for lower electronic states, 2 runs (104 to 119 atoms): 35 to 152 s each on 16 vCPUs (AMD EPYC, Intel Xeon).", "HSE06-D3(BJ) single point, with a search for lower electronic states, 2 runs (104 to 119 atoms): 299 to 817 s each on 16 vCPUs (Intel Xeon).", "ωB97M-V single point, with a search for lower electronic states, 2 runs (104 to 119 atoms): 1,133 to 1,306 s each on 16 vCPUs (Intel Xeon).", "rev-vdW-DF2 single points on 3 structures in the DFT code, with a search for lower electronic states (119 atoms): 664 s on 16 vCPUs (Intel Xeon).", "optB88-vdW single points on 3 structures in the DFT code, with a search for lower electronic states (119 atoms): 271 s on 16 vCPUs (Intel Xeon).", "HSE06-D3(BJ) single points on 3 structures in the DFT code, with a search for lower electronic states (119 atoms): 1,341 s on 16 vCPUs (Intel Xeon).", "ωB97M-V single points on 3 structures in the DFT code, with a search for lower electronic states (119 atoms): 1,371 s on 16 vCPUs (AMD EPYC).", "rev-vdW-DF2 single points on 4 structures in the DFT code, with a search for lower electronic states (119 atoms): 589 s on 16 vCPUs (Intel Xeon).", "optB88-vdW single points on 4 structures in the DFT code, with a search for lower electronic states (119 atoms): 420 s on 16 vCPUs (Intel Xeon).", "HSE06-D3(BJ) single points on 4 structures in the DFT code, with a search for lower electronic states (119 atoms): 838 s on 16 vCPUs (AMD EPYC).", "ωB97M-V single points on 4 structures in the DFT code, with a search for lower electronic states (119 atoms): 3,336 s on 16 vCPUs (Intel Xeon).", "r²SCAN+rVV10 force constants by finite differences in the DFT code, 9 runs (104 to 119 atoms): 409 to 1,787 s each on 16 vCPUs (AMD EPYC, Intel Xeon).", "r²SCAN+rVV10 force constants by finite differences in the DFT code, 2 runs (2 to 15 atoms): 56 to 478 s each on 8 vCPUs (AMD EPYC, Intel Xeon)."]}